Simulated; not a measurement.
{"formula": "TlUH2F8", "space_group": "P-1", "property": "refractive index and optical absorption", "method": {"name": "r²SCAN+rVV10 by independent particles, moved to HSE06's gap, without excitons, local fields, phonons or spin–orbit coupling", "program": "dft", "known_error": "We have no test on magnets, and in our tests on 54 other crystals with direct gaps over 1.2 eV, it missed the refractive index measured below the gap by 3% on average."}, "notes": ["Spin–orbit coupling, which is left out, splits a partly filled f shell, and may change the gap and this spectrum markedly.", "The onsets share the error of HSE06's gap. We have no test on such magnets, and in our tests on four magnetic dioxides of actinides HSE06 missed the measured gap by 0.3 eV on average.", "The remaining notes are on the crystal's structure and ground state.", "A partly filled 5f shell has several states in r²SCAN, and a calculation can end in one that is up to 0.1 eV per atom above the lowest, with another gap and another ranking of the magnetic orders. In our tests against measurement, r²SCAN bound uranium's fluorides and chlorides too strongly, by 0.06 to 0.24 eV per atom, and most at its highest valences.", "The ground state's moments on uranium are the spins alone, without the orbital moments that spin–orbit coupling brings. The real moments on uranium, and their order, may be quite different, or they may vanish.", "r²SCAN puts the filled 5f levels of uranium too high and the empty ones too low, so the real gap may be much wider than r²SCAN's, as it was by 1.5 to 2 eV in our tests of three dioxides.", "With spin–orbit coupling a gap in r²SCAN+rVV10 is usually too narrow, so it needn't be nearer the real one than the gap without.", "r²SCAN+rVV10 can choose the wrong magnetic order, or give one to a crystal that really has none."], "caution": "The crystal's structure or ground state is in some doubt; see the notes after the results.", "values": {"refractive_index_at_long_wavelengths": 1.56, "electronic_permittivity": 2.43, "refractive_index_at_589_nm": 1.57, "refractive_index_at_589_nm_by_polarisation": {"at 35° from b": 1.54, "at 25° from a": 1.57, "at 22° from c": 1.6}, "birefringence_at_long_wavelengths": 0.061, "birefringence_at_589_nm": 0.063, "abbe_number": 57, "onset_of_direct_absorption_at_1_per_μm_eV": 5.94, "onset_above_band_gap_eV": 1.67, "onset_of_direct_absorption_at_10_per_μm_eV": 7.63, "direct_absorption_at_589_nm_per_μm": 0, "efficiency_of_an_ideal_solar_cell_0.5_μm_thick_by_direct_absorption_percent": 0.0}, "structure": {"cell": {"a": 4.795, "b": 4.806, "c": 8.239, "alpha": 98.25, "beta": 89.16, "gamma": 108.85}, "sites": [["Tl", "1a", 0, 0, 0], ["U", "1b", 0, 0, 0.5], ["H", "2i", 0.4525, 0.6508, 0.1893], ["F", "2i", 0.2463, 0.1972, 0.3149], ["F", "2i", 0.2558, 0.7313, 0.4958], ["F", "2i", 0.2641, 0.2754, 0.7073], ["F", "2i", 0.309, 0.6347, 0.105]], "relaxed_in": "r²SCAN+rVV10", "starting_structure": "a calculated one from the Alexandria database"}, "ground_state": {"method": "r²SCAN+rVV10", "program": "dft", "energy_above_hull_meV_per_atom": 19, "magnetic_order": "ferromagnetic", "kind_of_order_is_decided_in_this_method": false}, "notes_on_the_results": {"notes": ["Every transition is moved up by 2.26 eV, which makes the least direct gap 4.27 eV, as in HSE06. That is also its band gap, to within 0.02 eV.", "The transition across r²SCAN+rVV10's least direct gap, at Γ, is forbidden or nearly so: its Kane energy 2|p|²/m is under 0.01 eV. No transition at that point up to 3.0 eV higher has a mean Kane energy of 1 eV.", "Direct absorption that is under 1 per μm, but can still matter in a thick piece, begins at the least direct gap of 4.27 eV.", "Some polarisation reaches 1 per μm at 4.27 eV, and each has done so by 6.52 eV. But they don't all reach it at once until 7.26 eV.", "Up to 11 eV, the mean ε₂, smoothed by 0.1 eV, has peaks of 0.28 at 6.4 eV, 1.7 at 7.9 eV, 3.1 at 9.5 eV and 3.6 at 10.4 eV.", "The shift exceeds the gap that it corrects, so the strength of the absorption near the edge is uncertain. Where that absorption is strong, the index is uncertain too, even at long wavelengths. In a magnet one shift for all transitions is crude, and those within an ion's own shell, which colour many such crystals, are missing. Local fields would lower the index and the absorption most for light polarised perpendicular to its layers. In our tests on four layered semiconductors, that index less the one within the layers was 0.2 to 0.6 too high, so a large birefringence may be half the real one, and a small one many times too small or of the wrong sign. With Tl and uranium, spin–orbit coupling could lower the edge by anything from almost nothing to about 1.2 eV, and no value from this spectrum is corrected for that. If p, d or f levels of Tl and uranium form a band edge, spin–orbit coupling mixes them, which can brighten a weak or forbidden transition, though not one that parity forbids, and can shrink the spread between polarisations. r²SCAN+rVV10 misplaces the f levels of uranium, so the transitions from or to them are unreliable.", "The remaining notes are on the crystal's structure and ground state.", "The magnetic order is undecided, since the lowest states are too close to rank with confidence."]}, "run_times": {"this_property": ["HSE06 single point with band energies, 2 runs (12 atoms, 50 k-points, bands at 7 k-points, spin-polarised): 1.7 to 2.7 min each on 16 vCPUs.", "PBEsol+U single point, 2 runs (12 atoms, 18 k-points, spin-polarised): 9 to 13 s each on 4 vCPUs (Intel Xeon).", "PBEsol+U search for the lowest filling of the orbitals (12 atoms, 18 k-points, spin-polarised, light settings): 32 s on 4 vCPUs (Intel Xeon).", "r²SCAN+rVV10 single point with independent-particle optics, 2 runs (12 atoms, 224 k-points, spin-polarised): 55 s (1 k-point for the optics, 30 empty bands) and 4.5 min (50 empty bands, k·p interpolation between the k-points) on 16 vCPUs (Intel Xeon).", "Together these used 2.7 vCPU-hours."]}}